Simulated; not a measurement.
{"formula": "RaRuCl6", "space_group": "C2/c", "property": "Mössbauer parameters", "of": {"nucleus": "99Ru"}, "method": {"name": "r²SCAN+rVV10", "program": "dft", "known_error": "In our tests its isomer shifts missed 11 measured ones by 0.06 mm/s on average, of a range of 1.9."}, "notes": ["The parameters are for atoms at rest. Velocities are for the γ ray of 89.4 keV. The coupling is eQVzz, for the excited level's tabulated quadrupole moment Q of +231 mb (Stone, IAEA, INDC(NDS)-0833, 2021).", "The hyperfine field rests on the calculated magnetic order, leaves out its orbital and dipolar parts, which can be as large, and isn't given as a value. In our tests on two oxides, with parallel spins, it was 0.9 and 2.9 times the measured one.", "The isomer shift is against Ru metal, from the density at the nucleus by a straight line that is fitted to the measured shifts of 11 sites. Four of those are complex ions, which we calculated in salts of our own choice. We haven't compared this nucleus's calculated couplings with measured ones.", "The gradients are those of the magnetic state, whose order, uneven filling of the orbitals or slight distortion can give a site a gradient or an asymmetry that the structure's symmetry forbids.", "The gradient at Ru depends on how its open d shell is filled, which spin–orbit coupling, left out here, can change. In our tests on four salts of Fe with nearly degenerate d orbitals, the splittings were mostly 1.6 to 3 times too large.", "The remaining notes are on the crystal's structure and ground state.", "Nearly all the compounds of Ra from which the hull is built are copies of like elements' compounds, so a missing competing phase is likelier than usual.", "Without a U, the gap in r²SCAN+rVV10 of a compound with moments on an open d shell can be several times too narrow.", "The magnetic orders were compared without spin–orbit coupling, which is strong on Ru, and can change which is lowest.", "r²SCAN+rVV10 can choose the wrong magnetic order, or give one to a crystal that really has none."], "structure": {"cell": {"a": 9.621, "b": 8.656, "c": 10.746, "beta": 92.88}, "sites": [["Ra", "4e", 0, 0.5166, 0.25], ["Ru", "4c", 0.25, 0.25, 0], ["Cl", "8f", 0.0243, 0.1869, 0.9415], ["Cl", "8f", 0.1927, 0.4853, 0.5071], ["Cl", "8f", 0.2015, 0.2162, 0.212]], "relaxed_in": "r²SCAN+rVV10", "starting_structure": "a guess, made by putting other elements into another crystal's structure, with its cell estimated from like compounds, by learned potentials and a fit to DFT's volumes"}, "values": {"sites": {"Ru": {"isomer_shift_mm_per_s": -0.38, "quadrupole_coupling_mm_per_s": 1.3, "Vzz_1e21_V_per_m2": 16.8, "asymmetry": 0.09, "Vzz_axis": "at 14° to its shortest bond (to Cl)", "contact_hyperfine_field_T": null}}}, "ground_state": {"method": "r²SCAN+rVV10", "program": "dft", "energy_above_hull_meV_per_atom": 0, "magnetic_order": "antiferromagnetic"}, "notes_on_the_results": {"notes": ["At Ru the calculation gives a contact hyperfine field of size 32.8 T.", "By Löwdin's projections, Ru's d orbitals hold 6.56 electrons, and dxy + dx²−y² − (dxz + dyz)/2 − dz² is +0.60, with z along the axis of Vzz. These counts move charge from anions to cations, so they compare only between sites with like neighbours, and to about 0.03 electron. A positive imbalance makes Vzz more positive, but uneven p orbitals, which aren't counted, often outweigh it."]}, "run_times": {"this_property": ["r²SCAN+rVV10 single point with electric field gradients (32 atoms, 48 k-points, spin-polarised): 67 s on 16 vCPUs (Intel Xeon).", "r²SCAN+rVV10 single point (32 atoms, 48 k-points, spin-polarised): 1.8 min on 16 vCPUs (Intel Xeon).", "Together these used 46 vCPU-minutes."]}}